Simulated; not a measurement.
{"series": "Core levels of the products of the adsorption of NF3 on metals with adsorbed O", "what_changes": "the metal, with its usual cover of O", "about": "These values are gathered from the members' own records, and the series may have further members that aren't given here. A pair of members is compared in the methods that have both. The methods disagree on it if two put it in opposite orders, each by more than any stated margin, and it's otherwise too close to tell if one is within that margin. Signs are counted likewise. A percentage is null where the mean size is within the margin. Agreement between methods doesn't show that they're right.", "quantities": [{"quantity": "F 1s binding energy from the Fermi level, in eV", "methods_and_checks": ["Plane-wave PAW DFT in VASP 6.6.1, as the difference of total energies with and without a core hole, corrected on a surface for the hole's periodic images. Each functional takes the same structure, which r²SCAN+rVV10 in our DFT code relaxed, mostly from a learned potential's proposal. Each element's binding energies are tied to one measured line, so the functionals' agreement on their size shows little, and it's their changes between members that test them. The runs have a frozen core, and on our test molecules r²SCAN's 2p shifts of Al, Si, P and S were on average 6 to 7% larger than all-electron PySCF's, by up to 0.6 eV, and some metals' were off by as large a share or more. A small shift whose initial- and final-state parts nearly cancel can be off by a larger one. A member with unlike atoms of an element gives the sort that its note names. Unless the quantity names an element, that atom can be of another element from one member to the next, as the one that binds comes first. Outside metals each face has its own zero, its vacuum level, so a change of binding energy between faces includes that of their potentials, and spectra wouldn't show it as it stands. Members can differ in their site and coverage, and their own records have the known errors."], "members": [{"member": "Mo(110), with half a layer of O in threefold hollows (2×1)", "note": "1s of F, bonded to 2 Mo of the surface; the mean of 1 at 683.45 and 2 at 683.79 in r²SCAN; its sort is unchecked against measurements", "r²SCAN": 683.68, "RPBE": 683.69, "PBEsol": 683.81}, {"member": "Ru(0001), with a quarter layer of O in hcp hollows (2×2)", "note": "1s of F, bonded to 3 Ru of the surface; its sort is unchecked against measurements", "r²SCAN": 683.0, "RPBE": 683.05, "PBEsol": 683.19}, {"member": "Ir(111), with a quarter layer of O in fcc hollows (2×2)", "note": "1s of F, bonded to Ir of the surface; the mean of 1 at 681.80 and 2 at 682.32 in r²SCAN; its sort is unchecked against measurements", "r²SCAN": 682.15, "RPBE": 682.24, "PBEsol": 682.35}], "agreement": {"margin": 0.1, "all methods": {"on_each_member's_sign": {"agree": 3, "disagree": 0}, "on_each_pair's_order": {"agree": 3, "disagree": 0}}, "RPBE against r²SCAN": {"on_each_member's_sign": {"agree": 3, "disagree": 0}, "on_each_pair's_order": {"agree": 3, "disagree": 0}, "mean_difference": 0.05, "mean_absolute_difference_as_percent_of_the_mean_size": 0.0, "mean_absolute_difference_in_changes_between_members_as_percent_of_their_mean_size": 5.2}, "PBEsol against r²SCAN": {"on_each_member's_sign": {"agree": 3, "disagree": 0}, "on_each_pair's_order": {"agree": 3, "disagree": 0}, "mean_difference": 0.173, "mean_absolute_difference_as_percent_of_the_mean_size": 0.0, "mean_absolute_difference_in_changes_between_members_as_percent_of_their_mean_size": 4.6}}}, {"quantity": "shift from free NF3's F bonded to N, in eV", "methods_and_checks": ["Plane-wave PAW DFT in VASP 6.6.1, as the difference of total energies with and without a core hole, corrected on a surface for the hole's periodic images. Each functional takes the same structure, which r²SCAN+rVV10 in our DFT code relaxed, mostly from a learned potential's proposal. Each element's binding energies are tied to one measured line, so the functionals' agreement on their size shows little, and it's their changes between members that test them. The runs have a frozen core, and on our test molecules r²SCAN's 2p shifts of Al, Si, P and S were on average 6 to 7% larger than all-electron PySCF's, by up to 0.6 eV, and some metals' were off by as large a share or more. A small shift whose initial- and final-state parts nearly cancel can be off by a larger one. A member with unlike atoms of an element gives the sort that its note names. Unless the quantity names an element, that atom can be of another element from one member to the next, as the one that binds comes first. Outside metals each face has its own zero, its vacuum level, so a change of binding energy between faces includes that of their potentials, and spectra wouldn't show it as it stands. Members can differ in their site and coverage, and their own records have the known errors."], "members": [{"member": "Mo(110), with half a layer of O in threefold hollows (2×1)", "note": "1s of F, bonded to 2 Mo of the surface; the mean of 1 at -6.25 and 2 at -5.91 in r²SCAN; counted from free NF3's F bonded to N; its sort is unchecked against measurements", "r²SCAN": -6.02, "RPBE": -6.0, "PBEsol": -5.8}, {"member": "Ru(0001), with a quarter layer of O in hcp hollows (2×2)", "note": "1s of F, bonded to 3 Ru of the surface; counted from free NF3's F bonded to N; its sort is unchecked against measurements", "r²SCAN": -6.59, "RPBE": -6.52, "PBEsol": -6.28}, {"member": "Ir(111), with a quarter layer of O in fcc hollows (2×2)", "note": "1s of F, bonded to Ir of the surface; the mean of 1 at -7.28 and 2 at -6.76 in r²SCAN; counted from free NF3's F bonded to N; its sort is unchecked against measurements", "r²SCAN": -6.94, "RPBE": -6.89, "PBEsol": -6.68}], "agreement": {"margin": 0.1, "all methods": {"on_each_member's_sign": {"agree": 3, "disagree": 0}, "on_each_pair's_order": {"agree": 3, "disagree": 0}}, "RPBE against r²SCAN": {"on_each_member's_sign": {"agree": 3, "disagree": 0}, "on_each_pair's_order": {"agree": 3, "disagree": 0}, "mean_difference": 0.0467, "mean_absolute_difference_as_percent_of_the_mean_size": 0.7, "mean_absolute_difference_in_changes_between_members_as_percent_of_their_mean_size": 5.4}, "PBEsol against r²SCAN": {"on_each_member's_sign": {"agree": 3, "disagree": 0}, "on_each_pair's_order": {"agree": 3, "disagree": 0}, "mean_difference": 0.263, "mean_absolute_difference_as_percent_of_the_mean_size": 4.0, "mean_absolute_difference_in_changes_between_members_as_percent_of_their_mean_size": 9.8}}}, {"quantity": "N 1s binding energy from the Fermi level, in eV", "methods_and_checks": ["Plane-wave PAW DFT in VASP 6.6.1, as the difference of total energies with and without a core hole, corrected on a surface for the hole's periodic images. Each functional takes the same structure, which r²SCAN+rVV10 in our DFT code relaxed, mostly from a learned potential's proposal. Each element's binding energies are tied to one measured line, so the functionals' agreement on their size shows little, and it's their changes between members that test them. The runs have a frozen core, and on our test molecules r²SCAN's 2p shifts of Al, Si, P and S were on average 6 to 7% larger than all-electron PySCF's, by up to 0.6 eV, and some metals' were off by as large a share or more. A small shift whose initial- and final-state parts nearly cancel can be off by a larger one. A member with unlike atoms of an element gives the sort that its note names. Unless the quantity names an element, that atom can be of another element from one member to the next, as the one that binds comes first. Outside metals each face has its own zero, its vacuum level, so a change of binding energy between faces includes that of their potentials, and spectra wouldn't show it as it stands. Members can differ in their site and coverage, and their own records have the known errors."], "members": [{"member": "Mo(110), with half a layer of O in threefold hollows (2×1)", "note": "1s of N, bonded to 5 Mo of the surface; its sort is unchecked against measurements", "r²SCAN": 397.33, "RPBE": 397.43, "PBEsol": 397.64}, {"member": "Ru(0001), with a quarter layer of O in hcp hollows (2×2)", "note": "1s of N in FN, bonded to F, and to 3 Ru of the surface; its sort is unchecked against measurements", "r²SCAN": 398.98, "RPBE": 399.05, "PBEsol": 399.3}, {"member": "Ir(111), with a quarter layer of O in fcc hollows (2×2)", "note": "1s of N, bonded to O of the surface; its sort is unchecked against measurements", "r²SCAN": 400.79, "RPBE": 400.52, "PBEsol": 400.71}], "agreement": {"margin": 0.1, "all methods": {"on_each_member's_sign": {"agree": 3, "disagree": 0}, "on_each_pair's_order": {"agree": 3, "disagree": 0}}, "RPBE against r²SCAN": {"on_each_member's_sign": {"agree": 3, "disagree": 0}, "on_each_pair's_order": {"agree": 3, "disagree": 0}, "mean_difference": -0.0333, "mean_absolute_difference_as_percent_of_the_mean_size": 0.0, "mean_absolute_difference_in_changes_between_members_as_percent_of_their_mean_size": 10.7}, "PBEsol against r²SCAN": {"on_each_member's_sign": {"agree": 3, "disagree": 0}, "on_each_pair's_order": {"agree": 3, "disagree": 0}, "mean_difference": 0.183, "mean_absolute_difference_as_percent_of_the_mean_size": 0.1, "mean_absolute_difference_in_changes_between_members_as_percent_of_their_mean_size": 11.6}}}, {"quantity": "shift from free NF3's N bonded to 3 F, in eV", "methods_and_checks": ["Plane-wave PAW DFT in VASP 6.6.1, as the difference of total energies with and without a core hole, corrected on a surface for the hole's periodic images. Each functional takes the same structure, which r²SCAN+rVV10 in our DFT code relaxed, mostly from a learned potential's proposal. Each element's binding energies are tied to one measured line, so the functionals' agreement on their size shows little, and it's their changes between members that test them. The runs have a frozen core, and on our test molecules r²SCAN's 2p shifts of Al, Si, P and S were on average 6 to 7% larger than all-electron PySCF's, by up to 0.6 eV, and some metals' were off by as large a share or more. A small shift whose initial- and final-state parts nearly cancel can be off by a larger one. A member with unlike atoms of an element gives the sort that its note names. Unless the quantity names an element, that atom can be of another element from one member to the next, as the one that binds comes first. Outside metals each face has its own zero, its vacuum level, so a change of binding energy between faces includes that of their potentials, and spectra wouldn't show it as it stands. Members can differ in their site and coverage, and their own records have the known errors."], "members": [{"member": "Mo(110), with half a layer of O in threefold hollows (2×1)", "note": "1s of N, bonded to 5 Mo of the surface; counted from free NF3's N bonded to 3 F; its sort is unchecked against measurements", "r²SCAN": -11.78, "RPBE": -11.55, "PBEsol": -11.33}, {"member": "Ru(0001), with a quarter layer of O in hcp hollows (2×2)", "note": "1s of N in FN, bonded to F, and to 3 Ru of the surface; counted from free NF3's N bonded to 3 F; its sort is unchecked against measurements", "r²SCAN": -10.01, "RPBE": -9.81, "PBEsol": -9.53}, {"member": "Ir(111), with a quarter layer of O in fcc hollows (2×2)", "note": "1s of N, bonded to O of the surface; counted from free NF3's N bonded to 3 F; its sort is unchecked against measurements", "r²SCAN": -7.71, "RPBE": -7.89, "PBEsol": -7.69}], "agreement": {"margin": 0.1, "all methods": {"on_each_member's_sign": {"agree": 3, "disagree": 0}, "on_each_pair's_order": {"agree": 3, "disagree": 0}}, "RPBE against r²SCAN": {"on_each_member's_sign": {"agree": 3, "disagree": 0}, "on_each_pair's_order": {"agree": 3, "disagree": 0}, "mean_difference": 0.0833, "mean_absolute_difference_as_percent_of_the_mean_size": 2.1, "mean_absolute_difference_in_changes_between_members_as_percent_of_their_mean_size": 10.1}, "PBEsol against r²SCAN": {"on_each_member's_sign": {"agree": 3, "disagree": 0}, "on_each_pair's_order": {"agree": 3, "disagree": 0}, "mean_difference": 0.317, "mean_absolute_difference_as_percent_of_the_mean_size": 3.2, "mean_absolute_difference_in_changes_between_members_as_percent_of_their_mean_size": 11.3}}}, {"quantity": "shift from the substrate's own line, of a surface atom that the species has changed, in eV", "methods_and_checks": ["Plane-wave PAW DFT in VASP 6.6.1, as the difference of total energies with and without a core hole, corrected on a surface for the hole's periodic images. Each functional takes the same structure, which r²SCAN+rVV10 in our DFT code relaxed, mostly from a learned potential's proposal. Each element's binding energies are tied to one measured line, so the functionals' agreement on their size shows little, and it's their changes between members that test them. The runs have a frozen core, and on our test molecules r²SCAN's 2p shifts of Al, Si, P and S were on average 6 to 7% larger than all-electron PySCF's, by up to 0.6 eV, and some metals' were off by as large a share or more. A small shift whose initial- and final-state parts nearly cancel can be off by a larger one. A member with unlike atoms of an element gives the sort that its note names. Unless the quantity names an element, that atom can be of another element from one member to the next, as the one that binds comes first. Outside metals each face has its own zero, its vacuum level, so a change of binding energy between faces includes that of their potentials, and spectra wouldn't show it as it stands. Members can differ in their site and coverage, and their own records have the known errors."], "members": [{"member": "Mo(110), with half a layer of O in threefold hollows (2×1)", "note": "3d5/2 of surface Mo bonded to O and 9 Mo, and to N and F of the species; its sort is unchecked against measurements", "r²SCAN": 0.54, "RPBE": 0.49, "PBEsol": 0.48}, {"member": "Ru(0001), with a quarter layer of O in hcp hollows (2×2)", "note": "3d5/2 of surface Ru bonded to 9 Ru, and to F of the species; its sort is unchecked against measurements", "r²SCAN": 0.04, "RPBE": 0.05, "PBEsol": 0.08}, {"member": "Ir(111), with a quarter layer of O in fcc hollows (2×2)", "note": "4f7/2 of surface Ir bonded to 9 Ir, and to F of the species; its sort is unchecked against measurements", "r²SCAN": 0.02, "RPBE": 0.03, "PBEsol": 0.05}], "agreement": {"margin": 0.1, "all methods": {"on_each_member's_sign": {"agree": 1, "disagree": 0, "too_close_to_tell": 2}, "on_each_pair's_order": {"agree": 2, "disagree": 0, "too_close_to_tell": 1}}, "RPBE against r²SCAN": {"on_each_member's_sign": {"agree": 1, "disagree": 0, "too_close_to_tell": 2}, "on_each_pair's_order": {"agree": 2, "disagree": 0, "too_close_to_tell": 1}, "mean_difference": -0.01, "mean_absolute_difference_as_percent_of_the_mean_size": 11.7, "mean_absolute_difference_in_changes_between_members_as_percent_of_their_mean_size": 11.5}, "PBEsol against r²SCAN": {"on_each_member's_sign": {"agree": 1, "disagree": 0, "too_close_to_tell": 2}, "on_each_pair's_order": {"agree": 2, "disagree": 0, "too_close_to_tell": 1}, "mean_difference": 0.00333, "mean_absolute_difference_as_percent_of_the_mean_size": 21.7, "mean_absolute_difference_in_changes_between_members_as_percent_of_their_mean_size": 19.2}}}]}